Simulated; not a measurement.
{"formula": "FeCo7", "space_group": "P4/mmm", "property": "Bader charges", "method": {"name": "r²SCAN, with Bader's analysis of the density", "program": "our DFT code", "known_error": "In our tests on over 100 crystals, our DFT code's and VASP's mean charges of an element differed by 0.01 e in the median, and by about 0.3 e at most, in perchlorates, where our DFT code's match a calculation with all the electrons."}, "notes": ["Sites are numbered by element in the order of the structure's list, and are given only where an element's atoms differ by 0.05 e or more.", "A Bader charge is not an oxidation state: in a salt it's usually smaller, and in an alloy it also counts how the atoms share the space.", "Our own script averages the atoms' charges, and gives any maximum of the density on a bond between two like atoms of a non-metal or metalloid to those atoms.", "Electrons between the atoms, as in an electride, count as an atom's unless the density has a maximum there.", "The remaining notes are on the crystal's structure and ground state.", "r²SCAN puts the magnetic metals Cr, Fe and Co too low in energy beside many of their compounds, so one that has been made can seem unstable, most of all where that element is among its competing phases.", "r²SCAN can give a metal moments that are too large, or that the real one lacks, and can choose the wrong order."], "structure": {"cell": {"a": 3.517, "c": 7.081}, "sites": [["Fe", "1a", 0, 0, 0], ["Co", "1b", 0, 0, 0.5], ["Co", "1c", 0.5, 0.5, 0], ["Co", "1d", 0.5, 0.5, 0.5], ["Co", "4i", 0, 0.5, 0.2549]], "relaxed_in": "r²SCAN", "starting_structure": "a calculated one from the Alexandria database"}, "values": {"mean_charges_e": {"Fe": 0.28, "Co": -0.04}, "charges_of_unlike_sites_e": {"Co1": 0.0, "Co2": -0.08, "Co3": -0.02, "Co4": -0.05}, "mean_basin_volumes_Å3": {"Fe": 10.7, "Co": 11.0}}, "ground_state": {"method": "r²SCAN", "program": "our DFT code", "energy_above_hull_meV_per_atom": 48, "magnetic_order": "ferromagnetic"}, "run_times": {"this_property": ["Our DFT code, r²SCAN single point with Bader charges (8 atoms, 980 k-points, spin-polarised): 2.5 min on 4 vCPUs (Intel Xeon)."]}}